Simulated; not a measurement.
{"reaction": "[Pb(H₂O)₆]²⁺ + C₅H₇O₂⁻ ⇌ [Pb(C₅H₇O₂)(H₂O)₃]⁺ + 3 H₂O", "what": "Binding of C₅H₇O₂⁻, to give Pb(II) with 1 × acetylacetonate, at a net charge of +1", "ligand": {"name": "acetylacetonate", "as_a_neutral_molecule": "C₅H₈O₂", "SMILES_without_its_movable_protons,_and_with_its_donors_numbered": "CC(=[O:1])[CH-:3]C(C)=[O:2]"}, "about": "An equilibrium in water at 25 °C and infinite dilution, of the sort that decides what wet etches, cleans and polishes dissolve and keep in solution. A complex here has one central atom, and is given in its lowest form found, with whatever number of bound waters that has. Ions and ligands are crossed to fill series, so many of these species would really precipitate, polymerise or react further, or form too slowly to be seen, and none of that is considered.", "series": ["Binding of C₅H₇O₂⁻, to give M(II) with 1 × acetylacetonate, at a net charge of +1", "Binding of L, with a charge of −1, to give Pb(II) with 1 × L, at a net charge of +1", "Binding of C₅H₇O₂⁻, to give Pb(II) with n × acetylacetonate, at a net charge of +2 − n"], "method": {"solvent": "There are two models of the water, both inside a continuum. The fuller one gives each solute 12 explicit outer waters, beyond any that are bound to its centre. The other has no outer waters. The continuum has no hydrogen bonds, and hydrates small or highly charged ions too weakly, so without outer waters a reaction that neutralises charge is often too favourable by many powers of ten.", "structures": "The learned potential OrbMol-v2, with a cheap continuum and corrections from DFT, searched the number of bound waters, the donors, the protons' places, the shape and the conformation. The lowest forms were then relaxed in B3LYP-D4 by PySCF, in C-PCM water with SMD's radii, with def2-SVP on H to F, def2-TZVP on heavier atoms (less the main groups' f functions), and diffuse functions on N, chalcogens and halogens. They were ranked by their free energy in ωB97M-V, the main method, less 8 kJ/mol for each bound water, which is our estimate of its gain from outer waters. The lowest was given outer waters, as were any close second and any likely form with one or two more bound waters, which may last only among outer ones. The lowest of those was then taken, by that method and the potential's vibrations, or by DFT's own where those were in doubt. It's used in every method. The model with no outer waters uses the form from which that cluster was begun, which needn't be its own lowest. Except under its clusters, a species is described below as it is with no outer waters.", "outer_waters": "The learned potential searched about 250 arrangements of the outer waters on that form, and B3LYP-D4 relaxed the whole of the likeliest cluster in which the solute keeps its protons and ligands. Its vibrations are from one-sided differences of DFT's forces, less the potential's estimate of their anharmonic error. A solute X has the chemical potential of X(H₂O)₁₂, less that of (H₂O)₁₂ at a twelfth of the liquid's concentration. One minimum so stands for the liquid's many arrangements. Bound waters may come off as it relaxes, which leaves more than 12 outer ones, and those further ones are subtracted at water's own chemical potential. The solute's conformation isn't searched again among the waters, so it may keep an inner hydrogen bond that they would really open. A free ligand, or an ion with only water's ligands, usually has the mean of two or three independent searches. Any CCSD(T) value with outer waters is ωB97M-V's, plus what CCSD(T) changes in the reaction without them, in which each proton is for this counted as H₃O⁺ less H₂O. There is none if a species has another form among the waters.", "free_energies": "All methods share the terms for nuclear motion: a rigid rotor with B3LYP-D4's unscaled harmonic vibrations, from differences of its forces, with Grimme's free-rotor entropy for modes under about 100 cm⁻¹. Small imaginary wavenumbers, which waters' nearly free turns often give, count as real. The terms include the spin's multiplicity and the symmetry number, which for a complex and its clusters is that of its donors on the nearest ideal polyhedron, halved if it's chiral and its ligand isn't. A linear complex has the whole molecule's, if that is larger. Other forms, conformers and orbital degeneracy aren't counted. Solutes are at 1 mol/L, and water is the pure liquid.", "energies": "Final energies are single points by PySCF, in the def2-TZVPD basis with density fitting, in SMD's continuum of water at 25 °C, with SMD18's radii for Br and I and at least 2 Å for each metal. Elements past Kr have def2's scalar-relativistic core potentials, and there is no other relativity, no spin–orbit coupling and no counterpoise correction. The second continuum is C-PCM, with 1.2 times the van der Waals radii (1.32 Å for H, and at least 2.4 Å for metals) and no surface tensions. The values in a vacuum are on the same structures. There most ions with two or more negative charges don't bind their last electrons, which only the basis holds in. CCSD(T) is a composite estimate of its basis limit in a vacuum, with ωB97M-V's solvation energy added: Hartree–Fock in quadruple zeta, MP2's correlation extrapolated from triple and quadruple zeta (both by PySCF), and Psi4's DLPNO-CCSD(T) less its local MP2 in triple zeta, with its normal cut-offs, but for a tight one on pairs and looser ones on triples. The bases are jun-cc-pV(n+d)Z for H, B to F and Al to Cl, cc-pwCVnZ for the d block, and aug-cc-pwCVnZ less its highest diffuse shell for the heavier p block, with core potentials from Cu on. The d block's outer cores and the heavier p block's d shells are correlated, and other cores are frozen. On 14 small reactions of ours, the local approximation was 0.014 eV (0.6% of their mean size) from canonical CCSD(T) on average, and at most 0.04 eV (3%), and bound every complex a little too weakly.", "water": "With outer waters, a water molecule's chemical potential is the step from (H₂O)₁₂ to (H₂O)₁₃, by the means of about 16 searches of each. Without them, it's that of one molecule in the continuum, at 55.34 mol/L.", "properties": "Charges, spins and Wiberg's bond orders are of ωB97M-V's orbitals in SMD, in intrinsic atomic orbitals that are built on the free atoms' Hartree–Fock orbitals. The frontier levels are that calculation's too, where the lowest empty one is often a diffuse state, and the dipole is about the centre of mass.", "tests": "Of 464 species that were searched again with twice the starts, 13 came out over 14 kJ/mol lower with outer waters, which is 2.5 powers of ten in a constant, and 13 as much higher. The largest fall was 25 kJ/mol. Of 925 searches of outer waters on ions that had several, 1 ended over 25 kJ/mol above their middle one, or the lower of two. Such a stray is left out, but wouldn't be noticed in a complex with a ligand, which nearly always has only one. In 189 reactions with no outer waters, ωB97M-V/def2-QZVPPD was 2.9 kJ/mol from the main method on average (4.2% of their free energies' mean size). In 189 reactions with no outer waters, ωB97M-V by Psi4 was 0.9 kJ/mol from the main method on average (1.3% of their free energies' mean size).", "runs": "The runs below include those on rival forms, whose warnings needn't apply to the forms that are used."}, "results": [{"model": "with 12 outer waters", "equation": "[Pb(H₂O)₆]²⁺ + C₅H₇O₂⁻ ⇌ [Pb(C₅H₇O₂)(H₂O)₃]⁺ + 3 H₂O", "known_error": "Against 553 binding constants that were measured, or follow from measured constants, ωB97M-V's values with 12 outer waters were 2.5 powers of ten off on average (50% of their mean size), with a mean error of +1.8. The other methods' average misses were: PBE0-D3(BJ) 3.3, r²SCAN-D4 2.9, CCSD(T) 2.5 (on 131). Between like-charged cases that differ only in the ion or the ligand, the 2741 changes were off by 67% of their measured mean size, and 92% of the 1754 of a power of ten or more had the right sign. Within one oxidation state, the 2708 changes were off by 67% of their measured mean size, and 92% of the 1736 of a power of ten or more had the right sign. The check of ωB97M-V, whose marks were 2 powers of ten, 50% and 85%, was missed. For the 172 with a ligand that we class, like this one, as binding by two donors, the mean error was +2.3, with a standard deviation of 1.8. For the 137 with this case's charges, the mean error was +1.3, with a standard deviation of 2.0. For the 24 with this ion, the mean error was +0.6, with a standard deviation of 2.6. For the 27 with this ligand, the mean error was +2.8, with a standard deviation of 1.5.", "scatter": "Independent searches of one solute's outer waters scatter by about 6 kJ/mol, which here is a standard deviation of about 1.4 in the value.", "log₁₀ K of binding": {"ωB97M-V": 7.7, "PBE0-D3(BJ)": 8.4, "r²SCAN-D4": 7.6}, "agreement": "The 3 methods agree in sign, and span 0.8, or 10% of ωB97M-V's value. They share the structures and the model of the water, whose errors aren't in that spread."}, {"model": "with no outer waters", "equation": "[Pb(H₂O)₆]²⁺ + C₅H₇O₂⁻ ⇌ [Pb(C₅H₇O₂)(H₂O)₃]⁺ + 3 H₂O", "known_error": "Against 553 binding constants that were measured, or follow from measured constants, ωB97M-V's values with no outer waters were 9.3 powers of ten off on average (185% of their mean size), with a mean error of +9.3. The other methods' average misses were: PBE0-D3(BJ) 10.0, r²SCAN-D4 10.1, LC-ωPBE-D3(BJ) 10.4, CCSD(T) 9.1 (on 188). Between like-charged cases that differ only in the ion or the ligand, the 2741 changes were off by 121% of their measured mean size, and 93% of the 1754 of a power of ten or more had the right sign. Within one oxidation state, the 2708 changes were off by 120% of their measured mean size, and 93% of the 1736 of a power of ten or more had the right sign. The check of ωB97M-V, whose marks were 2 powers of ten, 50% and 85%, was missed. For the 172 with a ligand that we class, like this one, as binding by two donors, the mean error was +9.8, with a standard deviation of 4.6. For the 137 with this case's charges, the mean error was +7.7, with a standard deviation of 4.2. For the 24 with this ion, the mean error was +7.2, with a standard deviation of 5.2. For the 27 with this ligand, the mean error was +10.1, with a standard deviation of 3.0.", "log₁₀ K of binding": {"ωB97M-V": 13.8, "PBE0-D3(BJ)": 14.1, "r²SCAN-D4": 13.4, "LC-ωPBE-D3(BJ)": 15.0, "CCSD(T)": 15.2}, "agreement": "The 5 methods agree in sign, and span 1.8, or 13% of ωB97M-V's value. They share the structures and the model of the water, whose errors aren't in that spread.", "in_another_continuum": {"ωB97M-V in C-PCM": 19.4}}], "free_energy's_parts_kJ_per_mol": {"ωB97M-V energy in a vacuum": -863.8, "ωB97M-V SMD solvation": 814.7, "B3LYP-D4 nuclear motion, with spin and symmetry": -29.5, "total with no outer waters": -78.6, "ωB97M-V change to the model with outer waters": 34.4, "total with 12 outer waters": -44.2}, "species": [{"species": "[Pb(H₂O)₆]²⁺", "spin": "singlet", "coordination_number": 6, "shape": "distorted pentagonal pyramidal", "bonds_to_the_centre": [{"donor": "H₂O", "B3LYP-D4_lengths_Å": [2.496, 2.624, 2.641, 2.651, 2.682, 2.748], "ωB97M-V_bond_orders": [0.26, 0.2, 0.2, 0.19, 0.18, 0.15]}], "ωB97M-V_charges_e": {"Pb": 1.35, "H₂O, on average": 0.11}, "most_positive_proton": {"on": "O", "ωB97M-V_charge_e": 0.43, "B3LYP-D4_bond_length_Å": 0.972}, "ωB97M-V_levels_eV": {"highest filled": -10.929, "lowest empty": 0.47}, "ωB97M-V_dipole_D": 7.43, "ωB97M-V_SMD_solvation_energy_kJ_per_mol": -942.1, "CCSD_T1_diagnostic": 0.0107, "B3LYP-D4_zero_point_energy_kJ_per_mol": 370.8, "symmetry_number": 5, "searched": {"relaxations by the learned potential": 264, "constitutions ranked by DFT": 13, "forms that DFT began to relax": 8}, "other_forms": [{"form": "[Pb(H₂O)₅]²⁺", "spin": "singlet", "shape": "square pyramidal", "donors": {"H₂O": 5}, "free_energy_above_it_with_no_outer_waters_kJ_per_mol": {"ωB97M-V": -4.6, "PBE0-D3(BJ)": -6.3, "r²SCAN-D4": -2.1, "LC-ωPBE-D3(BJ)": -7.9}}, {"form": "[Pb(H₂O)₄]²⁺", "spin": "singlet", "shape": "seesaw", "donors": {"H₂O": 4}, "free_energy_above_it_with_no_outer_waters_kJ_per_mol": {"ωB97M-V": -4.3, "PBE0-D3(BJ)": -5.6, "r²SCAN-D4": 0.9, "LC-ωPBE-D3(BJ)": -10.1}}, {"form": "[Pb(H₂O)₃]²⁺", "spin": "singlet", "shape": "trigonal pyramidal", "donors": {"H₂O": 3}, "free_energy_above_it_with_no_outer_waters_kJ_per_mol": {"ωB97M-V": -1.7, "PBE0-D3(BJ)": -2.8, "r²SCAN-D4": 7.3, "LC-ωPBE-D3(BJ)": -9.8}}], "forms_compared_with_outer_waters": {"about": "Each is from its own search, and as DFT left it. Their free energies are by ωB97M-V and the learned potential's vibrations, and are unsure by about 10 kJ/mol. ", "forms": [{"form": "[Pb(H₂O)₆]²⁺", "spin": "singlet", "shape": "pentagonal pyramidal", "donors": {"H₂O": 6}, "free_energy_kJ_per_mol": 0}, {"form": "[Pb(H₂O)₅]²⁺", "spin": "singlet", "shape": "square pyramidal", "donors": {"H₂O": 5}, "free_energy_kJ_per_mol": 2}, {"form": "[Pb(H₂O)₇]²⁺", "spin": "singlet", "shape": "pentagonal bipyramidal", "donors": {"H₂O": 7}, "free_energy_kJ_per_mol": 9}]}, "its_clusters_with_outer_waters": [{"hydrogen_bonds_given_to_the_outer_waters": 11, "hydrogen_bonds_taken_from_them": 6, "ωB97M-V_charge_on_them_e": 0.38, "B3LYP-D4_bonds_to_the_centre_Å": {"H₂O": [2.484, 2.65, 2.679, 2.708, 2.711, 2.745]}, "ωB97M-V_chemical_potential_less_that_with_no_outer_waters_kJ_per_mol": 3.3}, {"its_form_in_this_cluster": {"form": "[Pb(H₂O)₅]²⁺", "spin": "singlet", "shape": "square pyramidal", "donors": {"H₂O": 5}}, "hydrogen_bonds_given_to_the_outer_waters": 10, "hydrogen_bonds_taken_from_them": 4, "ωB97M-V_charge_on_them_e": 0.47, "B3LYP-D4_bonds_to_the_centre_Å": {"H₂O": [2.477, 2.546, 2.612, 2.627, 2.678]}, "ωB97M-V_chemical_potential_less_that_with_no_outer_waters_kJ_per_mol": 5.2}]}, {"species": "C₅H₇O₂⁻", "spin": "singlet", "ωB97M-V_most_negative_donor's_charge_e": -0.73, "ωB97M-V_levels_eV": {"highest filled": -7.917, "lowest empty": 1.159}, "ωB97M-V_dipole_D": 3.38, "ωB97M-V_SMD_solvation_energy_kJ_per_mol": -252.1, "CCSD_T1_diagnostic": 0.0166, "B3LYP-D4_zero_point_energy_kJ_per_mol": 285.4, "symmetry_number": 1, "searched": {"relaxations by the learned potential": 176, "constitutions ranked by DFT": 1, "forms that DFT began to relax": 3}, "its_clusters_with_outer_waters": [{"hydrogen_bonds_given_to_the_outer_waters": 0, "hydrogen_bonds_taken_from_them": 6, "ωB97M-V_charge_on_them_e": -0.41, "ωB97M-V_chemical_potential_less_that_with_no_outer_waters_kJ_per_mol": -14.3}, {"hydrogen_bonds_given_to_the_outer_waters": 0, "hydrogen_bonds_taken_from_them": 5, "ωB97M-V_charge_on_them_e": -0.37, "ωB97M-V_chemical_potential_less_that_with_no_outer_waters_kJ_per_mol": -11.1}, {"hydrogen_bonds_given_to_the_outer_waters": 0, "hydrogen_bonds_taken_from_them": 5, "ωB97M-V_charge_on_them_e": -0.37, "ωB97M-V_chemical_potential_less_that_with_no_outer_waters_kJ_per_mol": -7.1}]}, {"species": "[Pb(C₅H₇O₂)(H₂O)₃]⁺", "spin": "singlet", "coordination_number": 5, "shape": "irregular, and nearest to square pyramidal", "bonds_to_the_centre": [{"donor": "carbonyl O of C₅H₇O₂", "B3LYP-D4_lengths_Å": [2.355, 2.368], "ωB97M-V_bond_orders": [0.35, 0.34]}, {"donor": "H₂O", "B3LYP-D4_lengths_Å": [2.627, 2.647, 2.84], "ωB97M-V_bond_orders": [0.2, 0.19, 0.13]}], "ωB97M-V_charges_e": {"Pb": 1.3, "C₅H₇O₂": -0.55, "H₂O, on average": 0.08}, "most_positive_proton": {"on": "O", "ωB97M-V_charge_e": 0.425, "B3LYP-D4_bond_length_Å": 0.971}, "ωB97M-V_levels_eV": {"highest filled": -8.874, "lowest empty": 0.635}, "ωB97M-V_dipole_D": 2.67, "ωB97M-V_SMD_solvation_energy_kJ_per_mol": -287.1, "CCSD_T1_diagnostic": 0.015, "B3LYP-D4_zero_point_energy_kJ_per_mol": 475.6, "symmetry_number": 1, "searched": {"relaxations by the learned potential": 220, "constitutions ranked by DFT": 32, "forms that DFT began to relax": 9}, "other_forms": [{"form": "[Pb(C₅H₇O₂)(H₂O)₂]⁺", "spin": "singlet", "shape": "seesaw", "donors": {"carbonyl O of C₅H₇O₂": 2, "H₂O": 2}, "free_energy_above_it_with_no_outer_waters_kJ_per_mol": {"ωB97M-V": -6.9, "PBE0-D3(BJ)": -6.7, "r²SCAN-D4": -4.0, "LC-ωPBE-D3(BJ)": -9.1}}, {"form": "[Pb(C₅H₇O₂)]⁺", "spin": "singlet", "shape": "bent", "donors": {"carbonyl O of C₅H₇O₂": 2}, "free_energy_above_it_with_no_outer_waters_kJ_per_mol": {"ωB97M-V": 6.5, "PBE0-D3(BJ)": 5.2, "r²SCAN-D4": 17.5, "LC-ωPBE-D3(BJ)": -0.4}}], "B3LYP-D4_harmonic_wavenumbers_cm⁻¹": "4i 32 48 54 60 71 80 95 108 110 116 128 157 168 170 176 179 209 234 247 295 341 343 388 398 415 420 546 562 572 663 675 815 945 956 1024 1028 1035 1036 1226 1277 1353 1356 1376 1422 1424 1430 1442 1550 1570 1570 1577 1592 3034 3034 3109 3109 3155 3155 3216 3651 3750 3752 3817 3829 3831", "B3LYP-D4_atoms_Å": "Pb 0.000 0.000 0.000; C -4.161 -1.104 -1.858; C -2.660 -0.972 -1.778; O -2.199 -0.593 -0.649; C -1.893 -1.276 -2.923; C -0.492 -1.270 -3.049; C 0.127 -1.693 -4.357; O 0.341 -0.937 -2.133; H -4.500 -1.829 -1.100; H -4.505 -1.426 -2.849; H -4.622 -0.135 -1.607; H -2.451 -1.585 -3.807; H 0.747 -0.869 -4.746; H 0.800 -2.548 -4.177; H -0.623 -1.972 -5.108; O -0.447 1.971 -1.710; O 2.681 -0.308 -0.883; O 0.154 -2.575 0.492; H -0.978 2.679 -1.311; H -1.001 1.620 -2.427; H 3.088 0.543 -1.107; H 2.249 -0.606 -1.706; H 0.906 -2.796 1.065; H 0.343 -3.023 -0.349", "its_clusters_with_outer_waters": [{"hydrogen_bonds_given_to_the_outer_waters": 6, "hydrogen_bonds_taken_from_them": 5, "ωB97M-V_charge_on_them_e": 0.11, "B3LYP-D4_bonds_to_the_centre_Å": {"carbonyl O of C₅H₇O₂": [2.38, 2.422], "H₂O": [2.633, 2.702, 2.775]}, "ωB97M-V_chemical_potential_less_that_with_no_outer_waters_kJ_per_mol": 0.7}], "the_first_cluster's_B3LYP-D4_atoms_Å": "Pb 0.000 0.000 0.000; C -4.190 -2.187 -0.511; C -2.784 -1.778 -0.866; O -2.240 -0.916 -0.095; C -2.179 -2.340 -2.009; C -0.922 -2.027 -2.553; C -0.497 -2.686 -3.840; O -0.076 -1.200 -2.054; H -4.219 -2.515 0.539; H -4.573 -2.984 -1.160; H -4.848 -1.306 -0.595; H -2.772 -3.070 -2.558; H -0.342 -1.909 -4.607; H 0.473 -3.187 -3.688; H -1.234 -3.412 -4.205; O -1.227 2.085 -1.204; O 2.657 -0.568 -0.563; O 0.117 -2.195 1.449; H -1.049 2.727 -0.477; H -2.211 2.004 -1.249; H 3.119 0.159 -0.083; H 2.722 -0.390 -1.525; H 0.058 -1.718 2.318; H 1.058 -2.488 1.379; O -1.308 1.635 2.732; H -0.923 2.313 2.131; H -2.153 1.361 2.307; O 2.132 3.252 -0.029; H 2.636 2.543 0.430; H 1.912 2.899 -0.924; O -1.626 -4.307 1.102; H -1.005 -3.555 1.250; H -1.469 -4.904 1.847; O 0.097 -0.529 3.578; H -0.402 0.272 3.274; H -0.229 -0.739 4.483; O 1.239 2.426 -2.516; H 0.312 2.268 -2.240; H 1.564 1.554 -2.833; O 2.088 -0.137 -3.211; H 2.380 -0.491 -4.064; H 1.269 -0.636 -2.957; O 2.808 -0.526 3.086; H 2.888 -1.333 2.536; H 1.846 -0.475 3.307; O -3.965 1.858 -1.102; H -4.402 2.722 -1.122; H -4.004 1.567 -0.161; O 2.799 -2.615 1.164; H 3.303 -3.414 0.953; H 2.881 -2.005 0.390; O -3.605 0.775 1.421; H -4.321 0.381 1.941; H -3.168 0.023 0.936; O 3.601 1.269 1.231; H 3.315 0.675 1.978; H 4.541 1.451 1.377; O -0.338 3.539 0.958; H -0.506 4.474 1.146; H 0.613 3.481 0.659; O -0.752 -1.196 6.129; H -1.682 -1.471 6.157; H -0.703 -0.449 6.748"}], "run_times": ["a search by a learned potential (OrbMol-v2, with a cheap continuum), with single points by B3LYP-D4 in C-PCM water in PySCF, 3 runs (3 to 25 atoms): 18 to 259 s each on 8 vCPUs (AMD EPYC).", "relaxation of the likeliest forms by B3LYP-D4 in C-PCM water, in PySCF, 4 runs (13 to 30 atoms): 160 to 1,280 s each on 8 vCPUs (AMD EPYC, Intel Xeon).", "a search by a learned potential (OrbMol-v2, with a cheap continuum), with single points and forces by B3LYP-D4 in C-PCM water in PySCF (22 atoms): 365 s on 8 vCPUs (AMD EPYC).", "relaxation of the likeliest forms by B3LYP-D4 in C-PCM water, in PySCF, 2 runs (3 to 14 atoms): 17 to 129 s each on 4 vCPUs (AMD EPYC).", "vibrations by B3LYP-D4 in C-PCM water, in PySCF, 5 runs (3 to 14 atoms): 5 to 364 s each on 4 vCPUs (AMD EPYC, Intel Xeon).", "def2-TZVPD single points in PySCF, in four functionals in SMD water, and in ωB97M-V also in C-PCM and a vacuum, 14 runs (3 to 24 atoms): 11 to 1,256 s each on 4 vCPUs (AMD EPYC, Intel Xeon).", "vibrations by B3LYP-D4 in C-PCM water, in PySCF, 5 runs (15 to 24 atoms): 129 to 606 s each on 16 vCPUs (AMD EPYC, Intel Xeon).", "a search for forms with more bound waters by a learned potential (OrbMol-v2, with a cheap continuum), with single points by B3LYP-D4 in C-PCM water in PySCF, 2 runs (22 to 30 atoms): 85 to 203 s each on 8 vCPUs (AMD EPYC).", "a search of outer waters by a learned potential (OrbMol-v2, with a cheap continuum), 12 runs (50 to 63 atoms): 512 to 1,663 s each on 32 vCPUs (AMD EPYC, Intel Xeon).", "relaxation with outer waters by B3LYP-D4 in C-PCM water, in PySCF, 12 runs (50 to 63 atoms): 524 to 2,272 s each on 16 vCPUs (AMD EPYC, Intel Xeon).", "def2-TZVPD single points in PySCF, in three functionals in SMD water, 7 runs (50 to 55 atoms): 645 to 1,220 s each on 16 vCPUs (AMD EPYC, Intel Xeon).", "def2-TZVPD single points in PySCF, in three functionals in SMD water, 5 runs (57 to 63 atoms): 743 to 1,270 s each on 32 vCPUs (AMD EPYC, Intel Xeon).", "vibrations with outer waters by B3LYP-D4 in C-PCM water, in PySCF, 18 runs (50 to 63 atoms): 952 to 4,841 s each on 32 vCPUs (AMD EPYC, Intel Xeon).", "a search by a learned potential (OrbMol-v2, with a cheap continuum), with single points and forces by B3LYP-D4 in C-PCM water in PySCF (33 atoms): 521 s on 16 vCPUs (Intel Xeon)."]}